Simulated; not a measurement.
{"formula": "MgTiPd2Bi2", "space_group": "I-42d", "property": "refractive index and optical absorption", "method": {"name": "r²SCAN by independent particles, moved to HSE06's gap, without excitons, local fields, phonons or spin–orbit coupling", "program": "dft"}, "notes": ["Optical spectrum by independent particles, in the DFT code with r²SCAN, without excitons, local fields, phonons or spin–orbit coupling. Every transition is moved up by 0.07 eV, which makes the least direct gap 0.21 eV, as in HSE06. That is also its band gap.", "The remaining notes are on the crystal's structure and ground state.", "The ground state's two gaps alone don't show whether spin–orbit coupling has inverted the bands.", "Without spin–orbit coupling, the gap in r²SCAN of a compound of Pb, Bi or Po can be far wider than the real one, as it is in PbTe and Bi₂Te₃."], "caution": "Some of these results are doubtful; see the notes after them.", "values": {"refractive_index_at_589_nm": null, "onset_of_direct_absorption_at_1_per_μm_eV": null}, "structure": {"cell": {"a": 6.358, "c": 12.828}, "sites": [["Mg", "4a", 0, 0, 0], ["Ti", "4b", 0, 0, 0.5], ["Pd", "8d", 0.2705, 0.25, 0.125], ["Bi", "8c", 0, 0, 0.2444]], "relaxed_in": "r²SCAN", "starting_structure": "a calculated one from the Open Quantum Materials Database"}, "ground_state": {"method": "r²SCAN", "program": "dft", "energy_above_hull_meV_per_atom": 0, "magnetic_order": "none"}, "notes_on_the_results": {"notes": ["The unshifted direct gap is under 0.15 eV. The dipoles grow as one over that gap, and a shift doesn't shrink them, so the absorption near the edge can be far too high. So none of the figures in these notes is given as a value.", "The transition across r²SCAN's least direct gap, at Γ, is weak: its Kane energy 2|p|²/m is 0.50 eV, as a mean over polarisations (0.00 across c and 1.5 along c). The first one at that point whose mean Kane energy is 1 eV or more lies 1.92 eV higher.", "Averaged over polarisations, absorption reaches 1 per μm (10⁴ cm⁻¹) at 0.28 eV, which is 0.07 eV above the band gap of 0.21 eV, and 10 per μm at 0.65 eV. At 589 nm (2.10 eV) it is 50 per μm.", "Some polarisation reaches 1 per μm at 0.23 eV, and at 0.34 eV all of them do, a spread of 0.11 eV. By axis, it is first reached at 0.34 eV across c and 0.23 eV along c.", "Up to 7 eV, the mean ε₂, smoothed by 0.1 eV, has peaks of 25 at 1.3 eV, 28 at 2.5 eV and 14 at 4.0 eV.", "With the ions held, the mean permittivity is 35.37 in the static limit, for a long-wave index of 5.95 and a birefringence of 0.269. At 589 nm the mean refractive index is 4.47 (4.44 across c and 4.58 along c), with a birefringence of 0.139. That photon's energy lies above the direct gap, so the index there is the real part of a complex one, and can change fast with the wavelength. The mean index doesn't rise from 656 nm to 486, where it is 4.30 and 4.22, so it has no Abbe number.", "Sunlight (AM1.5G) offers 69.0 mA/cm² above the band gap of 0.21 eV, of which a film 500 nm thick on a mirror, with no reflection at its front, absorbs 68.7. With only the radiative loss of a perfect absorber with that gap, the film's efficiency would be 1.7%.", "With Bi, spin–orbit coupling could lower the edge by anything from almost nothing to about 1.2 eV, and no value from this spectrum is corrected for that. If p, d or f levels of Bi form a band edge, spin–orbit coupling mixes them, which can brighten a weak or forbidden transition, though not one that parity forbids, and can shrink the spread between polarisations."], "on_the_method": {"known_error": "Our tests don't cover a spectrum that fails its checks."}}, "run_times": {"this_property": ["HSE06 single point with band energies, 3 runs (12 atoms, 75 k-points): from 49 s (bands at 5 k-points) to 55 s (bands at 3 k-points) on 16 vCPUs (AMD EPYC), summing to 2.6 min.", "r²SCAN single point with independent-particle optics (12 atoms, 147 k-points, 168 bands, k·p interpolation between the k-points): 2.1 min on 4 vCPUs (AMD EPYC).", "r²SCAN single point with independent-particle optics (12 atoms, 147 k-points, 1 k-point for the optics, 46 empty bands): 42 s on 4 vCPUs (AMD EPYC).", "Together these used 53 vCPU-minutes."]}}